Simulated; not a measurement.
{"material": "amorphous As₂₈S₅₁Se₂₁", "family": "infrared chalcogenide glasses", "design": {"base": "S", "second": "Se", "second_percent": 21, "third": "As", "third_percent": 28, "fourth": null, "fourth_percent": 0}, "nominal_atomic_percent": {"As": 28.0, "S": 51.0, "Se": 21.0}, "method": "One cell of this glass, which learned potentials quenched from the melt and DFT then relaxed. One cell's values scatter about the glass's. The melts were cooled under a load, which was chosen to bring six trial glasses near their measured densities. So fast a quench leaves more disorder than a real glass has, and the composition may really crystallise or unmix. VASP then calculated the cells in r²SCAN+rVV10 at one k-point, without spin. A cell counts as relaxed if no force is over 0.15 eV/Å. A learned potential proposes how the ions follow a strain or a field, and directions in which it slides are pinned. That can leave one cell's modulus a fifth too high. The moduli are Voigt's averages, an upper bound. Neighbours are counted within 0.4 Å of the sum of their covalent radii but not across four-membered rings, and their means are over the atoms. The mean bond length averages each kind of bond's median. The formation energy is from the elements' crystals and molecules, whose runs had their own cutoff and k-meshes, with no correction. The electrons' responses are plain r²SCAN's. The spectrum is of independent electrons on a finer mesh, with the empty bands raised by HSE06's shift. Tauc's line is fitted where α is 100,000 to 400,000 per cm. The index is at 1550 nm, from that spectrum alone. The index leaves out the defects' absorption, below the Tauc gap or under 0.25 eV in r²SCAN. A nearly gapless cell's index can be a fifth from the others'.", "check_against_measurements": {"summary": "Against measurements on chalcogenide films and glasses, this method's mean error, and its root-mean-square error in a change, were: density 3% low and 4% (32 cases, and 1 with no value); Young's modulus 14% low and 20% (32 cases); index 7% high and 11% (18 cases); dielectric constant κ 4% high and 24% (8 cases, and 2 with no value); Tauc gap 22% low and 29% (27 cases). Over amorphous materials of all sorts, they were 1% high and 2% for 50 bond lengths, and 1% high and 13% for 53 coordination numbers. Between like materials the Tauc gap did no better than predicting no change. There were too few cases to judge dielectric constant κ. No formation energy or thermal conductivity was compared.", "properties": {"density": {"bar": "met", "least_change_taken_as_resolved": "10%"}, "Young's modulus": {"bar": "missed, with an error in a change of 20%, against a bar of 13% and 44% for predicting no change", "least_change_taken_as_resolved": "22%"}, "refractive index": {"bar": "missed, with an error in a change of 11%, against a bar of 3.5% and 22% for predicting no change", "least_change_taken_as_resolved": "13%"}, "mean bond length": {"bar": "missed, with an error in a change of 2.7% among films, against a bar of 2% and 22% for predicting no change", "least_change_taken_as_resolved": "4%"}, "mean coordination number": {"bar": "missed, with an error in a change of 13% (15% among films), against a bar of 10% and 69% for predicting no change", "least_change_taken_as_resolved": "17%"}}, "failed": {"Tauc gap, between like materials": "an error in a change of 29%, against a bar of 9% and 24% for predicting no change"}}, "atoms_in_the_cell": {"As": 28, "S": 51, "Se": 21}, "density_g_per_cm3": 3.288, "youngs_modulus_gpa": 15.009, "mean_coordination": 2.28, "mean_bond_length_angstrom": 2.279, "formation_energy_ev_per_atom": -0.003, "bulk_modulus_gpa": 12.454, "shear_modulus_gpa": 5.777, "failures": [], "structure_from_the_learned_potential": {"cubic_cell_side_angstrom": 13.965, "positions_angstrom": {"As": [[11.927, 10.869, 12.229], [1.98, 0.968, 12.191], [4.866, 4.662, 6.842], [11.501, 4.001, 3.915], [9.373, 6.839, 4.273], [10.885, 7.789, 7.303], [6.091, 4.952, 3.55], [10.318, 7.623, 12.025], [6.621, 7.759, 2.035], [9.664, 9.202, 1.605], [9.239, 5.426, 13.874], [2.436, 6.769, 11.553], [3.628, 7.158, 0.885], [8.648, 0.727, 9.601], [3.598, 9.293, 6.093], [7.641, 12.166, 6.356], [6.018, 10.858, 12.329], [12.569, 12.516, 6.914], [11.434, 1.637, 11.657], [7.772, 1.516, 12.784], [8.816, 12.572, 0.567], [8.174, 9.444, 7.952], [6.789, 13.822, 3.55], [4.713, 8.302, 9.377], [0.113, 10.828, 9.431], [4.131, 12.885, 10.192], [12.856, 0.099, 4.012], [5.719, 2.002, 1.514]], "S": [[7.806, 1.423, 7.616], [5.358, 11.597, 5.011], [6.721, 4.262, 5.61], [1.812, 8.182, 0.233], [1.28, 12.679, 8.602], [3.571, 1.088, 10.59], [13.764, 5.063, 9.382], [4.554, 3.437, 2.839], [0.987, 2.148, 7.8], [1.483, 5.267, 2.466], [10.401, 2.426, 5.089], [3.945, 13.009, 5.322], [12.352, 3.699, 12.093], [2.962, 8.83, 10.664], [12.077, 12.066, 4.767], [12.274, 7.771, 10.805], [7.693, 1.756, 2.597], [7.813, 9.482, 2.843], [9.625, 4.908, 3.031], [11.2, 0.571, 2.581], [2.989, 13.373, 13.464], [4.364, 6.334, 4.127], [12.084, 1.512, 5.763], [8.661, 13.161, 4.625], [0.111, 3.889, 11.026], [13.238, 8.982, 12.143], [9.158, 11.164, 9.138], [4.974, 9.018, 1.176], [2.145, 8.073, 7.426], [4.634, 10.089, 7.925], [0.383, 4.54, 0.794], [1.416, 12.577, 2.962], [4.247, 2.454, 7.159], [9.235, 7.643, 8.856], [9.644, 12.501, 7.672], [11.151, 6.68, 13.911], [7.368, 2.275, 10.738], [2.801, 2.694, 13.476], [2.405, 2.418, 6.298], [0.898, 12.643, 6.6], [10.366, 5.929, 6.084], [3.002, 5.252, 9.811], [10.304, 11.373, 1.827], [6.128, 12.848, 11.264], [9.907, 2.266, 13.233], [6.246, 5.023, 8.616], [6.465, 13.888, 7.329], [12.626, 12.207, 10.543], [12.868, 10.364, 7.61], [13.602, 10.662, 1.439], [1.175, 2.678, 0.804]], "Se": [[1.78, 10.563, 1.786], [10.621, 2.081, 9.42], [12.095, 2.501, 2.04], [13.367, 3.644, 7.685], [0.675, 7.251, 2.84], [4.417, 6.256, 12.729], [6.622, 9.141, 10.668], [9.678, 9.427, 6.013], [9.206, 5.574, 11.437], [2.767, 11.799, 11.951], [3.244, 13.679, 3.319], [5.402, 7.683, 5.579], [4.929, 4.317, 10.241], [11.134, 8.268, 3.356], [6.564, 3.404, 13.707], [7.524, 7.2, 13.823], [8.403, 10.853, 12.859], [13.622, 6.869, 4.993], [6.644, 12.425, 1.572], [1.496, 6.305, 6.325], [13.42, 12.063, 13.673]]}}, "structure_relaxed_by_dft": {"cubic_cell_side_angstrom": 13.964, "positions_angstrom": {"As": [[12.3, 11.314, 11.796], [1.938, 0.788, 12.597], [4.77, 4.446, 6.985], [11.455, 3.981, 3.851], [9.181, 6.752, 4.206], [10.752, 7.759, 7.203], [5.996, 4.888, 3.618], [10.453, 7.9, 11.905], [6.461, 7.827, 2.053], [9.516, 9.205, 1.65], [9.468, 5.644, 13.838], [2.426, 6.863, 11.632], [3.416, 7.363, 1.084], [8.612, 0.786, 9.499], [3.701, 9.138, 6.246], [7.413, 12.216, 6.077], [6.209, 10.814, 12.256], [12.5, 12.27, 6.704], [11.215, 1.657, 11.493], [7.592, 1.487, 12.618], [8.892, 12.601, 0.486], [8.427, 9.849, 8.142], [6.75, 13.915, 3.284], [4.854, 8.272, 9.515], [0.487, 10.707, 9.085], [3.741, 12.531, 10.541], [12.551, 0.003, 3.829], [5.577, 2.108, 1.346]], "S": [[7.888, 1.298, 7.393], [5.561, 11.393, 4.953], [6.499, 3.906, 5.599], [1.642, 8.306, 0.204], [1.702, 12.372, 7.924], [3.301, 0.761, 10.754], [13.86, 4.883, 9.411], [4.434, 3.565, 2.625], [0.959, 1.842, 8.001], [1.355, 5.342, 2.542], [10.397, 2.432, 5.135], [3.992, 12.645, 5.342], [12.307, 3.593, 12.076], [3.236, 8.939, 10.927], [11.791, 11.91, 4.631], [12.442, 8.052, 10.697], [7.592, 1.859, 2.404], [7.694, 9.509, 2.924], [9.496, 4.8, 3.049], [10.821, 0.609, 2.54], [3.313, 13.514, 13.867], [4.282, 6.248, 4.268], [12.014, 1.357, 5.722], [8.561, 13.227, 4.425], [0.118, 3.721, 11.072], [13.36, 9.29, 12.04], [9.967, 11.283, 9.196], [4.928, 9.125, 1.027], [2.176, 8.123, 7.625], [4.846, 10.018, 7.979], [0.157, 4.479, 0.989], [1.47, 12.579, 2.98], [4.258, 2.405, 7.908], [9.17, 7.847, 8.871], [10.359, 12.698, 7.865], [11.291, 7.032, 13.845], [7.083, 2.114, 10.53], [2.652, 2.75, 13.565], [2.617, 1.926, 6.78], [0.87, 12.511, 6.131], [10.055, 5.899, 6.103], [3.128, 5.357, 10.024], [10.287, 11.341, 1.789], [6.005, 12.586, 10.859], [9.683, 2.398, 13.009], [6.271, 5.101, 8.583], [6.335, 0.04, 7.04], [13.539, 12.448, 10.22], [12.925, 10.218, 7.502], [13.504, 10.826, 1.32], [1.097, 2.686, 0.992]], "Se": [[1.681, 10.569, 1.688], [10.393, 2.392, 9.337], [11.955, 2.423, 1.983], [13.499, 3.478, 7.687], [0.596, 7.321, 2.99], [4.096, 6.065, 13.11], [6.815, 8.933, 10.783], [9.575, 9.503, 6.015], [9.365, 5.802, 11.416], [2.961, 11.675, 12.735], [3.384, 13.492, 3.346], [5.385, 7.406, 5.845], [5.184, 4.63, 10.438], [10.992, 8.16, 3.384], [6.484, 3.445, 13.515], [7.565, 7.27, 13.908], [8.606, 11.076, 12.575], [13.567, 7.044, 5.17], [6.658, 12.436, 1.351], [1.365, 6.383, 6.551], [13.292, 12.408, 13.733]]}}, "run_times": ["melt and quench on a learned NEP in LAMMPS, and an anneal on PET-MAD-S 1.6, 6 runs (100 atoms): 745 to 1,797 s each on 4 vCPUs (AMD EPYC, Intel Xeon).", "r²SCAN+rVV10 relaxation in VASP, 6 runs (100 atoms): 344 to 1,514 s each on 16 vCPUs (AMD EPYC, Intel Xeon).", "r²SCAN response to a field in VASP, 4 runs (100 atoms): 1,108 to 1,727 s each on 16 vCPUs (AMD EPYC, Intel Xeon).", "r²SCAN+rVV10 force constants in VASP, 4 runs (100 atoms): 420 to 669 s each on 16 vCPUs (AMD EPYC, Intel Xeon).", "r²SCAN+rVV10 elastic constants in VASP, 6 runs (100 atoms): 699 to 1,729 s each on 16 vCPUs (AMD EPYC, Intel Xeon).", "HSE06 levels in VASP, 4 runs (100 atoms): 163 to 240 s each on 16 vCPUs (AMD EPYC, Intel Xeon).", "r²SCAN optical spectrum in VASP, 4 runs (100 atoms): 508 to 1,405 s each on 16 vCPUs (AMD EPYC, Intel Xeon)."]}